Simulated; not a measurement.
{"formula": "YMnAl4", "space_group": "Pmma", "property": "electric field gradients and quadrupole couplings", "method": {"name": "r²SCAN", "program": "dft", "known_error": "In our tests on 74 crystals, none a known magnet or with a U, 83 quadrupole couplings lay typically 10% from the measured ones, but small ones can be far off, and in four salts with nearly degenerate d orbitals Fe's Mössbauer splittings were mostly 1.6 to 3 times too large."}, "notes": ["The gradients are for atoms at rest. Vzz is the tensor's principal value of largest size. A coupling is the size of eQVzz/h, for the isotope's tabulated quadrupole moment Q (Stone, IAEA, INDC(NDS)-0833, 2021). A site's number counts its element's sites in the structure's order.", "The gradients are those of the magnetic state, whose order, uneven filling of the orbitals or slight distortion can give a site a gradient or an asymmetry that the structure's symmetry forbids. Where it makes a site's atoms differ, the largest is given. An NQR line leaves out the hyperfine field of that order, which would split it.", "The remaining notes are on the crystal's structure and ground state.", "r²SCAN can give a metal moments that are too large, or that the real one lacks, and can choose the wrong order."], "caution": "Some of these results are doubtful; see the notes after them.", "structure": {"cell": {"a": 7.719, "b": 4.016, "c": 6.835}, "sites": [["Y", "2e", 0.25, 0, 0.3754], ["Mn", "2e", 0.25, 0, 0.8022], ["Al", "2a", 0, 0, 0], ["Al", "2f", 0.25, 0.5, 0.0399], ["Al", "4j", 0.0663, 0.5, 0.6914]], "relaxed_in": "r²SCAN", "starting_structure": "a calculated one from the Alexandria database"}, "values": {"sites": {"Y": {"Vzz_1e21_V_per_m2": 4.86, "asymmetry": 0.6}, "Mn": {"Vzz_1e21_V_per_m2": -0.82, "asymmetry": 0.84, "isotope": "55Mn", "quadrupole_coupling_size_MHz": 6.56, "highest_NQR_line_MHz": 1.78}, "Al1": {"Vzz_1e21_V_per_m2": -4.94, "asymmetry": 0.11, "Vzz_axis": "towards a neighbouring Mn", "isotope": "27Al", "quadrupole_coupling_size_MHz": 17.5, "highest_NQR_line_MHz": 5.25}, "Al2": {"Vzz_1e21_V_per_m2": 2.41, "asymmetry": 0.39, "Vzz_axis": "along a", "isotope": "27Al", "quadrupole_coupling_size_MHz": 8.55, "highest_NQR_line_MHz": 2.49}, "Al3": {"Vzz_1e21_V_per_m2": 1.99, "asymmetry": 0.71, "Vzz_axis": "at 87° to its shortest bond (to Mn)", "isotope": "27Al", "quadrupole_coupling_size_MHz": 7.06, "highest_NQR_line_MHz": 1.96}}}, "ground_state": {"method": "r²SCAN", "program": "dft", "energy_above_hull_meV_per_atom": 69, "magnetic_order": "ferromagnetic"}, "notes_on_the_results": {"notes": ["By Löwdin's projections, Al1's p orbital along the axis of Vzz holds 0.87 electrons, and the two across it 0.68 each on average; Al2's p orbital along the axis of Vzz holds 0.65 electrons, and the two across it 0.80 each on average; Al3's p orbital along the axis of Vzz holds 0.70 electrons, and the two across it 0.81 each on average. These counts move charge from anions to cations, so they compare only between sites with like neighbours, and to about 0.03 electron. In our tests an imbalance of under 0.2 electron followed the gradient poorly.", "At Y and Mn, a coarser mesh of k-points may change the gradient by up to a quarter, or by 0.04 × 10²¹ V/m² where it is small.", "Where the asymmetry is near 1, Vzz's sign and axis say little."]}, "run_times": {"this_property": ["r²SCAN single point with electric field gradients, 2 runs (12 atoms, spin-polarised): 23 s (450 k-points) and 36 s (896 k-points) on 16 vCPUs (AMD EPYC).", "r²SCAN single point (12 atoms, 480 k-points, spin-polarised): 31 s on 16 vCPUs (AMD EPYC).", "Together these used 24 vCPU-minutes."]}}